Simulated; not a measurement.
{"property": "core-level binding energies and their shifts (XPS)", "surface": "bare Rh(111)", "species": "SO2 (sulfur dioxide), adsorbed whole. Its S is bonded to 2 Rh of the surface; 1 of its O is bonded to 1 Rh of the surface.", "structure_from": "r²SCAN+rVV10 in our DFT code relaxed it, after a search with a learned potential. It's the lowest structure found in which the adsorbate stays whole, and its reactions, which may lead lower, weren't searched for. In that functional it lies at -2.31 eV from the clean slab and the free adsorbate.", "series": ["Core levels after adsorption of SO2 on the close-packed faces of bare metals, changing the metal"], "slab": "The slab was cut from the bulk crystal, with 4 atomic layers. The lowest 2 are held at the bulk's places. Here its cell has 64 Rh, 2 O and S in all, on 0.99 nm², which makes 1.01 of the added species per nm².", "definition": "A binding energy is the energy that takes one electron out of that atom's core shell, with the other electrons relaxed and the nuclei held, as in the main line of an X-ray photoelectron spectrum (XPS). It counts from the Fermi level. For a shift from a gas, the clean face's work function is added. A shift is this line less the other, so that a positive one is a higher binding energy. Its initial-state part is the change in the depth of the shell's Kohn–Sham level without a hole, and its final-state part is the rest, which is negative where the hole is better screened. Satellites, multiplets and vibrations are left out.", "method": "Plane-wave PAW DFT in VASP 6.6.1, in r²SCAN, RPBE and PBEsol, all on that one structure, with a cutoff of 450 eV, real-space projectors, Gaussian smearing of 0.15 eV, a Γ-centred 3×3 mesh, and the Coulomb kernel cut off across the vacuum. The PAW files are Rh, O and S_GW. Each energy is the difference of two self-consistent total energies, with and without the hole (ΔSCF). The hole is spherical and has no spin, and the rest of the core is frozen. The runs have no spin. The electron goes to the Fermi level. Our own classical correction, for a charge and its mirror image with the calculated dipole, takes out the repulsion of the hole's periodic images. Charges are Bader's, from critic2, and count the hole's own. They're only a rough guide to a shift, since a hole makes its atom's basin swell, and the border between two atoms of one element moves easily. So a species' gain of Bader electrons overstates what the hole draws from the slab, most of all where its atom is bonded to the surface. A bond here is a distance within about 0.4 Å of the sum of two covalent radii.", "scale": "The calculation gives only differences, so each functional is made to match one measured line of each element, which no shift depends on: S 2p3/2 at 170.2 eV in H2S gas (as given by Jolly, 1980); O 1s at 539.9 eV in H2O gas (as given by Ozaki et al., 2016); Rh 3d5/2 at 307.2 eV from the Fermi level in rhodium (as given by the X-Ray Data Booklet).", "known_errors": "Our lab check was on faces of metals, clean and with atoms or small molecules. r²SCAN missed 19 measured shifts of the substrate's own top atoms by 0.07 eV on average, or 20% of their mean size (RPBE by 0.06 eV and PBEsol by 0.06 eV), and by 0.1 at most, and had the right sign in 15 of the 15 of 0.2 eV or more. It missed 34 binding energies by 0.20 eV on average, or 0.05% (RPBE by 0.26 eV and PBEsol by 0.27 eV), and by 0.7 at most. In a change of those from one species or surface to another it missed by 0.29 eV, or 23% of the changes' mean size. That met our own marks. On the molecules by which we chose the PAW files, r²SCAN's shifts differed on average from those of all-electron PySCF, whose whole core relaxes, by 0.29 eV for S (6%; 6 molecules; 0.05 eV in the final-state part alone) and 0.03 eV for O (2%; 8 molecules; 0.05 eV in the final-state part alone). No all-electron calculation has tested the frozen core of Rh. In tests on Al, Cu or Ru, a line moved by 0.02 eV on average and 0.07 at most with the holes twice as far apart, at the same coverage (6 holes, in PBEsol); by 0.01 eV on average and 0.02 at most with a finer k-mesh (6 holes, in PBEsol); by 0.04 eV on average and 0.14 at most with a cutoff of 600 eV and exact projectors (6 holes, in r²SCAN). At the top of a tall species the holes' distance moved one by 0.11 eV. No thicker slab of a metal was tested. No shift of a surface species from a free molecule was checked against measurements, and such a one also has the error of the face's vacuum level. The lines are for this coverage, and include the field of the species in the other cells. In three PBEsol tests outside metals, a quarter of the coverage moved a line by 0.14 to 0.37 eV, or 14 to 27% of the species' change to the vacuum level. A line also depends on its structure: bonds 0.02 Å shorter moved one molecule's Hf 4f by 0.22 eV.", "substrate": {"about": "Its own lines are of a hole in a supercell of 64 atoms of the bulk crystal, at the slab's calculated lattice. The scales' crystals have lattices of their own, so even a pure metal's line can differ a little from the one that sets its scale.", "binding_energy_eV": {"Rh 3d5/2": {"r²SCAN": 307.22, "RPBE": 307.22, "PBEsol": 307.22}}, "clean_face's_work_function_eV": {"r²SCAN": 5.14, "RPBE": 4.97, "PBEsol": 5.29}, "work_function_with_the_species_in_r²SCAN_eV": 5.84}, "lines": [{"line": "S 2p3/2", "atom": "S1", "which_is": "S in SO2, bonded to 2 O, and to 2 Rh of the surface", "atoms_like_it_with_itself": 1, "bond_lengths_ang": {"O": [1.45, 1.53], "surface Rh": [2.22, 2.23]}, "height_over_the_clean_face's_outermost_heavy_atom_ang": 1.8, "binding_energy_eV": {"r²SCAN": 164.99, "RPBE": 164.95, "PBEsol": 164.94}, "shifts": [{"from": "free SO2's S bonded to 2 O", "eV": {"r²SCAN": -4.62, "RPBE": -4.53, "PBEsol": -4.3}, "initial-state_part_in_r²SCAN_eV": -0.23, "final-state_part_in_r²SCAN_eV": -4.39}], "in_r²SCAN": {"bader_charge_without_and_with_the_hole_e": [1.92, 1.35], "species'_gain_of_bader_electrons_with_the_hole": 1.0, "correction_for_the_hole's_images_already_included_eV": 0.0}}, {"line": "O 1s", "atom": "O2", "which_is": "O in SO2, bonded to S, and to Rh of the surface", "atoms_like_it_with_itself": 1, "bond_lengths_ang": {"S": [1.53], "surface Rh": [2.14]}, "height_over_the_clean_face's_outermost_heavy_atom_ang": 2.1, "binding_energy_eV": {"r²SCAN": 530.14, "RPBE": 530.18, "PBEsol": 530.32}, "shifts": [{"from": "free SO2's O bonded to S", "eV": {"r²SCAN": -4.6, "RPBE": -4.59, "PBEsol": -4.33}, "initial-state_part_in_r²SCAN_eV": -0.54, "final-state_part_in_r²SCAN_eV": -4.06}], "in_r²SCAN": {"bader_charge_without_and_with_the_hole_e": [-1.15, -0.76], "species'_gain_of_bader_electrons_with_the_hole": 0.78, "correction_for_the_hole's_images_already_included_eV": -0.01}}, {"line": "O 1s", "atom": "O3", "which_is": "O in SO2, bonded to S", "atoms_like_it_with_itself": 1, "bond_lengths_ang": {"S": [1.45]}, "height_over_the_clean_face's_outermost_heavy_atom_ang": 3.0, "binding_energy_eV": {"r²SCAN": 529.94, "RPBE": 530.0, "PBEsol": 530.09}, "shifts": [{"from": "free SO2's O bonded to S", "eV": {"r²SCAN": -4.8, "RPBE": -4.77, "PBEsol": -4.56}, "initial-state_part_in_r²SCAN_eV": -1.15, "final-state_part_in_r²SCAN_eV": -3.65}], "in_r²SCAN": {"bader_charge_without_and_with_the_hole_e": [-1.2, -0.77], "species'_gain_of_bader_electrons_with_the_hole": 0.82, "correction_for_the_hole's_images_already_included_eV": -0.03}}, {"line": "Rh 3d5/2", "atom": "Rh4", "which_is": "surface Rh bonded to 9 Rh, and to S of the species", "atoms_like_it_with_itself": 2, "bond_lengths_ang": {"Rh": "2.65 to 2.75", "species S": [2.22]}, "height_over_the_clean_face's_outermost_heavy_atom_ang": 0.1, "binding_energy_eV": {"r²SCAN": 307.08, "RPBE": 307.05, "PBEsol": 307.03}, "shifts": [{"from": "the substrate's own line", "eV": {"r²SCAN": -0.14, "RPBE": -0.17, "PBEsol": -0.19}, "initial-state_part_in_r²SCAN_eV": -0.39, "final-state_part_in_r²SCAN_eV": 0.25}], "in_r²SCAN": {"bader_charge_without_and_with_the_hole_e": [-0.01, -0.12], "correction_for_the_hole's_images_already_included_eV": 0.0}}, {"line": "Rh 3d5/2", "atom": "Rh5", "which_is": "surface Rh bonded to 9 Rh, and to O of the species", "atoms_like_it_with_itself": 1, "bond_lengths_ang": {"Rh": "2.65 to 2.76", "species O": [2.14]}, "height_over_the_clean_face's_outermost_heavy_atom_ang": 0.1, "binding_energy_eV": {"r²SCAN": 307.07, "RPBE": 307.05, "PBEsol": 307.05}, "shifts": [{"from": "the substrate's own line", "eV": {"r²SCAN": -0.15, "RPBE": -0.17, "PBEsol": -0.17}, "initial-state_part_in_r²SCAN_eV": -0.24, "final-state_part_in_r²SCAN_eV": 0.09}], "in_r²SCAN": {"bader_charge_without_and_with_the_hole_e": [0.17, 0.03], "correction_for_the_hole's_images_already_included_eV": 0.0}}], "agreement_of_the_functionals": {"shifts_whose_sign_they_agree_on": 5, "shifts_whose_sign_they_disagree_on": 0, "their_mean_span": "0.18 eV, or 6% of the shifts' mean size"}, "clean_face's_top_atoms'_binding_energies_in_r²SCAN_eV": ["Rh bonded to 9 Rh, 0.0 Å deep: 306.79", "Rh bonded to 12 Rh, 2.2 Å deep: 307.41"], "structure": {"about": "In Å, with z along the outward normal. The atoms with lines are numbered, and the rest of the species and the slab's nearest atoms follow.", "cell_ang": [[10.714, 0.0, 0.0], [-5.357, 9.279, 0.0], [0.0, 0.0, 20.0]], "atoms": ["S1 0.00 0.00 0.00", "O2 -1.30 -0.74 0.29", "O3 0.69 0.40 1.21", "Rh4 -0.41 1.34 -1.72", "Rh5 -1.79 -1.03 -1.77", "Rh 0.96 -1.03 -1.72", "Rh -3.06 -0.24 -3.96", "Rh -1.74 3.64 -1.82", "Rh -4.45 -1.01 -1.83", "Rh -3.09 -3.35 -1.83", "Rh -1.73 -2.54 -3.96", "Rh 0.93 3.64 -1.82", "Rh -3.11 1.33 -1.83", "Rh -0.40 -3.35 -1.83", "Rh -1.73 2.07 -3.97", "Rh 2.31 1.33 -1.83", "Rh 0.94 2.08 -3.98", "Rh -0.39 -0.23 -3.98"]}, "run_times": ["the ground state of a slab in VASP, in PBEsol and then RPBE and then r²SCAN (67 atoms): 1,639 s on 16 vCPUs (AMD EPYC).", "a core hole of a slab in VASP, in PBEsol and then RPBE and then r²SCAN, 5 runs (67 atoms): 1,715 to 2,572 s each on 16 vCPUs (AMD EPYC, Intel Xeon)."]}